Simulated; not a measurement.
{"subject": "Diffusion of one Pt adatom on Au(111) under 1.5% of biaxial tension", "series": ["Adatoms on Au(111) under 1.5% of biaxial tension, in which the adatom changes", "Pt adatoms on Au(111), under strain, in which the biaxial strain changes"], "substrate": "The cell has Au₆₄ and one adatom, in 11.77 × 11.77 Å at 60°, and is 22.6 Å high. It was cut from the fcc crystal (a = 4.101 Å in r²SCAN+rVV10), with close-packed rows along x, and its lowest 32 atoms are held. The clean slab was relaxed in each semilocal method, also from one random shake, which found nothing lower by over 0.02 eV. No other reconstruction was tried, whatever the real face does.", "method": {"r²SCAN+rVV10": "Plane-wave PAW in the DFT code, with a cutoff of 570 eV (the middle of a smooth one), 3 × 3 k-points centred on Γ, Gaussian smearing of 0.15 eV extrapolated to zero, and a dipole correction. Sites and saddles were run without spin, unless a test of each found a lower magnetic state. Each site and saddle is converged to 0.03 eV/Å on DFT's own forces, and each saddle's DFT curvature along its path is negative or nearly zero, unless a doubt says otherwise. Forces had an SCF tolerance of 1e-6 eV an atom, which is looser than the default. Each energy had the default, and the program's search for lower electronic states.", "PBEsol": "Converged in the same way at its own lattice constant (-0.4%), with a cutoff of 420 eV. Its points began at r²SCAN+rVV10's, and it had no search of its own for other sites or paths.", "RPBE": "Converged in the same way at its own lattice constant (+2.4%), with a cutoff of 420 eV. Its points began at r²SCAN+rVV10's, and it had no search of its own for other sites or paths.", "search": "The learned potential PET-MAD-S v1.6.0, corrected to this case's 12 r²SCAN+rVV10 points, proposed the structures. From 6 unlike places it found 2 sites and traced 2 paths between sites, and 4 exchanges with one surface atom, of which DFT followed the lowest if it came within about 0.6 eV of the hops. Every energy here is DFT's, but which sites a saddle joins, and the stability of each point in other directions, rest on that corrected potential. An exchange that DFT didn't follow can still end far below the adatom's lowest site.", "left_out": "The energies have no zero-point or thermal part, and no spin–orbit coupling. The cell is neutral, and the surface has no defects but those named."}, "known_errors": ["No measurement on a strained, capped, alloyed or partly covered metal was compared. Against 87 measured barriers on flat faces, mostly of metals, r²SCAN+rVV10's median error is 26% (0.08 eV), more often too high than too low, which misses our mark of 20%. Between cases that share an adatom or a substrate and differ by over 0.1 eV, it has the right order in 169 of 186 pairs, with a mean error of 47% of the mean difference. The measurements have errors too, and those of different laboratories sometimes differ severalfold. On the 67 that all three have, the median errors are 25% in r²SCAN+rVV10, 26% in PBEsol and 19% in RPBE.", "Against 26 measured adsorption energies of metal atoms, nearly all on metals, r²SCAN+rVV10's median error is 26% (0.53 eV; always guessing the measured median gives 15%), and it binds too strongly in 21. That misses our mark of 10%.", "A harder search from other starts, begun on another potential, was made for 24 random cases of this sort. It changed none of 31 barriers by over 0.03 eV, and 2 more had a value in only one of the searches. Rearranged structures are only met by chance, and it met one over 0.1 eV below the usual search's lowest in 1 of those cases. In one its lowest site was 1.6 eV (20%) higher.", "In 15 random cases on flat metals, two more layers with a finer k-mesh and more vacuum changed barriers by a mean of 0.01 eV (2% of their mean size) and at most 0.03 eV, and adsorption energies by a mean of 0.04 eV (1% or less of their mean size) and at most 0.14 eV. In 1 case the larger cell gave no barrier. In one more the two cells' lowest sites were unlike structures, 2.8 eV apart.", "In 11 random cases on flat metals, a wider cell changed barriers by a mean of 0.01 eV (3% of their mean size) and at most 0.07 eV, and adsorption energies by a mean of 0.04 eV (1% of their mean size) and at most 0.11 eV. In one more the two cells' lowest sites were unlike structures, 1.1 eV apart."], "meanings": "An adsorption energy is from the clean slab and the free atom, and is negative where the atom binds. A barrier for hopping is the highest saddle on the lowest route that was found from the adatom's lowest site to a copy of it, less that site's energy. A structure counts as rearranged, and not as a site, if an atom of the slab has left its place, or if the adatom lies over 2 Å below where it would touch the slab from above (by covalent radii).", "energies_eV": {"barrier for hopping, in the easiest direction": {"r²SCAN+rVV10": 0.201, "PBEsol": 0.201, "RPBE": 0.169}, "adsorption energy": {"r²SCAN+rVV10": -4.334, "PBEsol": -4.531, "RPBE": -3.439}}, "agreement_between_methods": ["The barrier for hopping spans 0.032 eV among these 3 methods, or 17% of their mean size.", "The adsorption energy spans 1.092 eV among these 3 methods, or 27% of their mean size.", "They agree on the sign of each energy that more than one of them gives."], "rates_per_second": {"about": "At 25, 100, 250 and 400 °C, for crossing one copy of that saddle from the site that its barrier counts from, by transition-state theory with no tunnelling or recrossing. Every method takes r²SCAN+rVV10's prefactors, which treat the adatom alone, on a held slab, as a quantum harmonic oscillator. The prefactors haven't been checked against measurements, and an error of 0.1 eV in a barrier changes a rate 49-fold at 25 °C and 5.6-fold at 400 °C.", "hopping, in the easiest direction": {"prefactor": "2.4e12, 2.4e12, 2.4e12, 2.4e12 (from vibrations of 2.8, 2.8 and 3.8 THz at the site, and 3.3 and 3.8 THz across the saddle)", "note": "The barrier is under 3 kT from 400 °C in RPBE. The motion is then no longer by separate hops, and the rate is only a scale.", "r²SCAN+rVV10": "9.5e8, 4.6e9, 2.7e10, 7.4e10", "PBEsol": "9.5e8, 4.6e9, 2.7e10, 7.4e10", "RPBE": "3.3e9, 1.2e10, 5.6e10, 1.3e11", "fastest_over_slowest": "3.5, 2.7, 2, 1.7"}}, "routes_in_r²SCAN+rVV10": {"barrier for hopping, in the easiest direction": "Routes of this height span the whole plane. On the corrected potential one of them has 2 moves, of 1.7 and 1.7 Å, and advances by (-2.9, 0.0) Å."}, "sites_and_saddles_in_r²SCAN+rVV10": {"lowest site": {"place": "an fcc hollow (above no atom of the second layer)", "nearest_neighbours_A": "3 Au at 2.58", "height_over_the_clean_slab's_outermost_atom_A": 1.73, "most_displaced_atom_of_the_slab": "Au, by 0.24 Å", "adatom's_Bader_charge_e": -0.15, "adatom's_Hirshfeld_moment_muB": 0.0, "change_in_the_work_function_eV": -0.07, "atoms_around_the_adatom_A": "Pt 0.00 0.00 0.00; Au 1.68 -0.97 -1.70; Au 0.00 1.94 -1.70; Au -1.68 -0.97 -1.70; Au 2.95 1.71 -1.73; Au 0.00 -3.42 -1.73; Au -2.96 1.71 -1.73"}, "saddle of the hop": {"energy_over_the_lowest_site_eV": 0.201, "place": "0.3 Å from a bridge", "nearest_neighbours_A": "2 Au at 2.55, 1 Au at 2.72", "height_over_the_clean_slab's_outermost_atom_A": 1.74, "most_displaced_atom_of_the_slab": "Au, by 0.33 Å", "adatom's_Bader_charge_e": -0.16, "adatom's_Hirshfeld_moment_muB": 0.0, "change_in_the_work_function_eV": -0.04, "adatom's_rough_share_of_the_motion_along_the_path": 0.65, "atoms_around_the_adatom_A": "Pt 0.00 0.00 0.00; Au -0.60 -1.73 -1.78; Au 1.20 1.39 -1.78; Au -1.91 1.11 -1.58; Au 2.35 -1.35 -1.62; Au -0.45 0.26 -4.00; Au -3.50 -1.45 -1.73; Au -0.49 3.75 -1.73"}, "other site 1": {"energy_over_the_lowest_site_eV": 0.147, "place": "an hcp hollow (above an atom of the second layer)", "nearest_neighbours_A": "3 Au at 2.58", "height_over_the_clean_slab's_outermost_atom_A": 1.75, "most_displaced_atom_of_the_slab": "Au, by 0.25 Å", "adatom's_Bader_charge_e": -0.16, "adatom's_Hirshfeld_moment_muB": 0.0, "change_in_the_work_function_eV": -0.04, "atoms_around_the_adatom_A": "Pt 0.00 0.00 0.00; Au 0.00 -1.94 -1.70; Au 1.68 0.97 -1.70; Au -1.68 0.97 -1.70; Au 2.97 -1.71 -1.74; Au 0.00 3.43 -1.74; Au -2.97 -1.72 -1.74; Au 0.00 0.00 -3.99"}}, "clean_surface": {"work_function_eV": {"r²SCAN+rVV10": 5.15, "PBEsol": 5.2, "RPBE": 4.91}, "top_layer's_d_band_centre_from_the_Fermi_level_eV": {"r²SCAN+rVV10": {"Au": -3.66}}}, "free_atom": {"moment_muB": {"r²SCAN+rVV10": 2.0, "PBEsol": 2.0, "RPBE": 2.0}, "has_fractional_occupations_in": ["PBEsol"]}, "run_times": ["r²SCAN+rVV10 relaxation of a bulk metal in the DFT code (1 atoms): 8 s on 8 vCPUs (AMD EPYC).", "r²SCAN+rVV10 relaxation of a clean slab (64 atoms): 347 s on 16 vCPUs (AMD EPYC).", "search for sites and paths on the learned potential PET-MAD-S v1.6.0 (65 atoms): 171 s on 8 vCPUs (Intel Xeon).", "r²SCAN+rVV10 single points that steer the search in the DFT code, 4 runs (65 atoms): 17 to 19 s each on one H100.", "search for sites and paths on the learned potential PET-MAD-S v1.6.0, corrected to the DFT points so far, 2 runs (65 atoms): 133 to 154 s each on 8 vCPUs (AMD EPYC, Intel Xeon).", "r²SCAN+rVV10 points that settle a minimum, and its search for lower states, in the DFT code, 2 runs (65 atoms): 48 to 71 s each on one H100.", "r²SCAN+rVV10 points that settle a saddle, and its search for lower states, in the DFT code (65 atoms): 47 s on one H100.", "r²SCAN+rVV10 single point of a clean slab, with the search for lower states, in the DFT code (64 atoms): 36 s on one H100.", "r²SCAN+rVV10 states of a free atom in the DFT code (1 atoms): 323 s on 8 vCPUs (AMD EPYC).", "r²SCAN+rVV10 single points for the adatom's vibrations in the DFT code, 2 runs (65 atoms): 26 to 32 s each on one H100.", "PBEsol relaxation of a bulk metal in the DFT code (1 atoms): 7 s on 8 vCPUs (AMD EPYC).", "PBEsol relaxation of a clean slab, 2 runs (64 atoms): 46 to 258 s each on 16 vCPUs (AMD EPYC, Intel Xeon).", "PBEsol single point of a clean slab, with the search for lower states, in the DFT code (64 atoms): 450 s on 16 vCPUs (Intel Xeon).", "PBEsol states of a free atom in the DFT code (1 atoms): 16 s on 8 vCPUs (AMD EPYC).", "PBEsol points that settle a minimum, and its search for lower states, in the DFT code, 2 runs (65 atoms): 37 to 38 s each on one H100.", "PBEsol points that settle a saddle, and its search for lower states, in the DFT code (65 atoms): 29 s on one H100.", "RPBE relaxation of a bulk metal in the DFT code (1 atoms): 7 s on 8 vCPUs (AMD EPYC).", "RPBE relaxation of a clean slab, 2 runs (64 atoms): 29 to 276 s each on 16 vCPUs (AMD EPYC).", "RPBE single point of a clean slab, with the search for lower states, in the DFT code (64 atoms): 349 s on 16 vCPUs (AMD EPYC).", "RPBE states of a free atom in the DFT code (1 atoms): 24 s on 8 vCPUs (AMD EPYC).", "RPBE points that settle a minimum, and its search for lower states, in the DFT code, 2 runs (65 atoms): 26 to 39 s each on one H100.", "RPBE points that settle a saddle, and its search for lower states, in the DFT code (65 atoms): 54 s on one H100."]}